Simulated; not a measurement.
{"formula": "Pt2RhO6", "space_group": "C2/m", "property": "electric field gradients and quadrupole couplings", "method": {"name": "r²SCAN+rVV10", "program": "dft", "known_error": "In our tests on 74 crystals, none a known magnet or with a U, 83 quadrupole couplings lay typically 10% from the measured ones, but small ones can be far off, and in four salts with nearly degenerate d orbitals Fe's Mössbauer splittings were mostly 1.6 to 3 times too large."}, "notes": ["The gradients are for atoms at rest. Vzz is the tensor's principal value of largest size. A coupling is the size of eQVzz/h, for the isotope's tabulated quadrupole moment Q (Stone, IAEA, INDC(NDS)-0833, 2021). A site's number counts its element's sites in the structure's order.", "Spin–orbit coupling is left out, which can move the gradients at and beside Pt. In our tests it moved some heavy elements' by next to nothing, and Bi's in Bi₂Se₃ by over half.", "The gradients are those of the magnetic state, whose order, uneven filling of the orbitals or slight distortion can give a site a gradient or an asymmetry that the structure's symmetry forbids. Where it makes a site's atoms differ, the largest is given. An NQR line leaves out the hyperfine field of that order, which would split it.", "The remaining notes are on the crystal's structure and ground state.", "Without a U, the gap in r²SCAN+rVV10 of a compound with moments on an open d shell can be several times too narrow.", "The magnetic orders were compared without spin–orbit coupling, which is strong on Rh, and can change which is lowest.", "r²SCAN+rVV10 can choose the wrong magnetic order, or give one to a crystal that really has none."], "caution": "Some of these results are doubtful; see the notes after them.", "values": {"sites": {"Pt": {"Vzz_1e21_V_per_m2": null}, "Rh": {"Vzz_1e21_V_per_m2": 10.4, "asymmetry": 0.62}, "O1": {"Vzz_1e21_V_per_m2": -6.79, "asymmetry": 0.53, "Vzz_axis": "at 71° to its shortest bond (to Pt)", "isotope": "17O", "quadrupole_coupling_size_MHz": 4.2, "highest_NQR_line_MHz": 1.2}, "O2": {"Vzz_1e21_V_per_m2": -7.47, "asymmetry": 0.01, "Vzz_axis": "at 63° to its shortest bond (to Pt)", "isotope": "17O", "quadrupole_coupling_size_MHz": 4.62, "highest_NQR_line_MHz": 1.39}, "O3": {"Vzz_1e21_V_per_m2": -4.64, "asymmetry": 0.94, "Vzz_axis": "at 58° to its shortest bond (to Rh)", "isotope": "17O", "quadrupole_coupling_size_MHz": 2.87, "highest_NQR_line_MHz": 0.768}}}, "structure": {"cell": {"a": 12.315, "b": 3.095, "c": 5.501, "beta": 92.63}, "sites": [["Pt", "4i", 0.3335, 0, 0.6685], ["Rh", "2a", 0, 0, 0], ["O", "4i", 0.1604, 0, 0.0968], ["O", "4i", 0.1724, 0, 0.5687], ["O", "4i", 0.4914, 0, 0.7695]], "relaxed_in": "r²SCAN+rVV10", "starting_structure": "a calculated one from the Alexandria database"}, "ground_state": {"method": "r²SCAN+rVV10", "program": "dft", "energy_above_hull_meV_per_atom": 129, "magnetic_order": "antiferromagnetic"}, "notes_on_the_results": {"notes": ["In 10²¹ V/m², Vzz comes out as +4.09 (asymmetry 0.07) at Pt. That isn't given as a value, since it's what is left of large parts that cancel, on which our codes have disagreed.", "By Löwdin's projections, O1's p orbital along the axis of Vzz holds 1.70 electrons, and the two across it 1.56 each on average; O2's p orbital along the axis of Vzz holds 1.72 electrons, and the two across it 1.55 each on average; O3's p orbital along the axis of Vzz holds 1.66 electrons, and the two across it 1.57 each on average. These counts move charge from anions to cations, so they compare only between sites with like neighbours, and to about 0.03 electron. In our tests an imbalance of under 0.2 electron followed the gradient poorly.", "Where the asymmetry is near 1, Vzz's sign and axis say little."]}, "run_times": {"this_property": ["r²SCAN+rVV10 single point with electric field gradients (18 atoms, 486 k-points, spin-polarised): 83 s on 16 vCPUs (AMD EPYC).", "r²SCAN+rVV10 single point (18 atoms, 486 k-points, spin-polarised): 1.9 min on 16 vCPUs (AMD EPYC).", "Together these used 53 vCPU-minutes."]}}